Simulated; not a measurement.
{"formula": "Cs2TcBr2Cl4", "space_group": "C2/m", "property": "magnetic ordering temperature, exchange couplings and magnons", "method": {"name": "r²SCAN+rVV10 fit to collinear orders' energies, with a classical Monte Carlo", "program": "The DFT code and UppASD 6.0.2", "known_error": "On insulators in our tests, it came within a quarter of the measured ordering temperature for 8 of 17, and was mostly too high."}, "notes": ["The couplings are from the energies of collinear orders, with the relaxed crystal held. 14 runs were made, in cells of up to 36 atoms. The k-meshes have 10 to 24 points.", "The Curie–Weiss temperature is much rougher than an ordering temperature, and can have the wrong sign where couplings compete.", "A coupling's neighbours are the number of such pairs that an atom of its first site has, on average.", "With the same couplings, quantum spins S would have mean-field and Curie–Weiss temperatures (S + 1)/S times as large as these classical ones.", "The remaining notes are on the crystal's structure and ground state.", "Without a U, the gap in r²SCAN+rVV10 of a compound with moments on an open d shell can be several times too narrow.", "r²SCAN+rVV10 can choose the wrong magnetic order, or give one to a crystal that really has none."], "caution": "Some of these results are doubtful; see the notes after them.", "structure": {"cell": {"a": 12.462, "b": 7.254, "c": 6.028, "beta": 88.87}, "sites": [["Cs", "4i", 0.3394, 0, 0.7384], ["Tc", "2a", 0, 0, 0], ["Br", "4i", 0.1639, 0, 0.2377], ["Cl", "8j", 0.0799, 0.2333, 0.7772]], "relaxed_in": "r²SCAN+rVV10", "starting_structure": "a calculated one from the Alexandria database"}, "values": {"neel_temperature_K": 21, "mean_field_temperature_K": 36, "curie_weiss_temperature_K": -48, "model_keeps_the_order": true, "magnon_bandwidth_meV": 7.3, "fastest_magnon_speed_km_per_s": 5.0, "mean_spins_with_what_they_induce_μB": {"Tc": 3.0}, "chief_couplings": [{"pair": "Tc–Tc", "distance_Å": 6.03, "neighbours": 2, "spins": "opposed", "J_meV": -2.61}, {"pair": "Tc–Tc", "distance_Å": 7.21, "neighbours": 4, "spins": "opposed", "J_meV": -1.42}, {"pair": "Tc–Tc", "distance_Å": 7.25, "neighbours": 2, "spins": "parallel", "J_meV": -0.79}, {"pair": "Tc–Tc", "distance_Å": 9.32, "neighbours": 4, "spins": "parallel", "J_meV": 0.01}]}, "ground_state": {"method": "r²SCAN+rVV10", "program": "dft", "energy_above_hull_meV_per_atom": 30, "magnetic_order": "antiferromagnetic"}, "notes_on_the_results": {"notes": ["They are fitted to E = −Σ J e·e over pairs of unit vectors, so a positive J favours parallel spins. There are 4 couplings, out to 9.3 Å, which take in those of longer bonds. The fit misses the energies by 0.01 meV per spin, where those energies span 11 meV per spin.", "All of one atom's couplings add up to: Tc +9.37 meV. In such a sum each counts as positive where it favours this order. In the model, parallel spins lie 11 meV per spin above this order, with the structure held.", "This order isn't quite stable in the model, but cooling it in UppASD finds nothing that is lower by a thousandth of its energy.", "In one direction its order has next to no stiffness, since its layers or chains are hardly coupled or since couplings cancel, and a lone layer or chain of such spins never quite orders. So the Monte Carlo's figure is only an estimate: the temperature at which the order spreads across the finite sample that was simulated, or across one of its layers. Whether and where the real crystal orders would depend on its anisotropy and on quantum fluctuations, which are left out.", "The magnons are from linear spin-wave theory without anisotropy. The long waves' speed in the slowest direction couldn't be settled.", "The remaining notes are on the crystal's structure and ground state.", "The crystal's relaxation moved far from the starting structure.", "Started from a learned potential's guess instead, DFT relaxes the crystal into another form, with space group I4/mmm and 30.51 Å³ per atom, which is 29 meV per atom lower, and which the energy above the hull doesn't count."]}, "run_times": {"this_property": ["r²SCAN+rVV10 single point, 10 runs (spin-polarised): from 4 s (18 atoms, 24 k-points) to 27 s (36 atoms, 12 k-points) on 16 vCPUs, summing to 2.2 min.", "r²SCAN+rVV10 single point, 4 runs (18 atoms, 16 k-points, spin-polarised): 36 to 37 s each on 4 vCPUs (Intel Xeon), summing to 2.4 min.", "UppASD, classical Heisenberg Monte Carlo temperature scan with the model's ground state and spin waves (2 spins and 12 couplings per cell, supercells of some thousands of spins): 20 s on 16 vCPUs (Intel Xeon).", "Together these used 51 vCPU-minutes."]}}